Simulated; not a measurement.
{"formula": "La3Cu3Bi4", "space_group": "I-43d", "property": "orbital make-up of the electronic states", "method": {"name": "r²SCAN+rVV10, with Löwdin's projections of the states", "program": "our DFT code", "known_error": "In our tests on 61 crystals, our DFT code and VASP agreed within 0.05 eV on a centre and 1 point on a share nine times in ten, but another choice of orbitals often changes a share by 10 to 60% of itself, and typically moves a centre by 0.1 eV, or by 0.3 for an early metal's d and 0.7 for a metal's p."}, "notes": ["Our DFT code projects the states on free atoms' orbitals, made orthogonal by Löwdin's method, and our own script averages over energy, so counts and shares are approximate.", "A shell's centre is the mean energy of the middle 80% of its filled states, over all its element's atoms, and its marks are the means around their 10% and 90% points. Its count includes its share of the bonds, so a formally empty shell has one too.", "Energies are from the valence-band top, and states are counted down to −12 eV, or −17 for La 5d, Bi 6s and Bi 6p. A shell may have gaps between its marks, so its centre is a mean and needn't be a level. Weight in a distant band can pull a mark far out, and the centre too.", "The shares of the highest filled and the lowest empty state are means over any states that are degenerate with them. Those within 0.3 eV can differ, since a flatter band nearby can outweigh that state.", "The rest of the states lies in shells that aren't named, such as most elements' outer s, or in no orbital, as between the atoms. Most metals' empty p shells aren't projected on, so their neighbours' counts and shares take in part of that weight.", "The d shell of La is wide enough to take in part of the neighbours' states, so its weight in the filled states can be too high.", "The f shell of La is empty in the free atom, so its count is mixed in from other states, and its weight in the filled states depends much on the projection.", "r²SCAN puts the empty f levels of La too low, so their share of the lowest empty states can be too high.", "These states are calculated without spin–orbit coupling, which would split Bi 6p, and could mix or swap the make-up of the band edges.", "The remaining notes are on the crystal's structure and ground state.", "The ground state's band edges weren't searched for again with spin–orbit coupling, so its gap with that may be too wide. The ground state's two gaps alone don't show whether spin–orbit coupling has inverted the bands.", "With spin–orbit coupling a gap in r²SCAN+rVV10 is usually too narrow, unless the bands are inverted, so it needn't be nearer the real one than the gap without."], "caution": "The crystal's structure or ground state is in some doubt; see the notes after the results.", "structure": {"cell": {"a": 10.024}, "sites": [["La", "12a", 0.375, 0, 0.25], ["Cu", "12b", 0.875, 0, 0.25], ["Bi", "16c", 0.0805, 0.0805, 0.0805]], "relaxed_in": "r²SCAN+rVV10", "starting_structure": "a calculated one from the Materials Project"}, "values": {"filled_shells": {"La 5d": {"electrons_per_atom": 2.2, "centre_eV": -2.32, "lower_mark_eV": null, "upper_mark_eV": -0.6}, "La 4f": {"electrons_per_atom": 0.2, "centre_eV": -1.49, "lower_mark_eV": -4.1, "upper_mark_eV": -0.3}, "Cu 3d": {"electrons_per_atom": 9.7, "centre_eV": -3.14, "lower_mark_eV": -3.7, "upper_mark_eV": -2.3}, "Bi 6s": {"electrons_per_atom": 1.7, "centre_eV": -10.79, "lower_mark_eV": -11.3, "upper_mark_eV": -7.7}, "Bi 6p": {"electrons_per_atom": 3.6, "centre_eV": -2.35, "lower_mark_eV": -4.6, "upper_mark_eV": -0.6}}, "shares_within_0.3_eV_of_the_valence_band_top_percent": {"Bi 6p": 58, "La 5d": 22, "La 4f": 8, "Cu 3d": 5, "Bi 6s": 1, "the rest": 6}, "shares_within_0.3_eV_of_the_conduction_band_bottom_percent": {"La 5d": 55, "Bi 6p": 18, "La 4f": 7, "Cu 3d": 7, "the rest": 12}, "shares_of_the_highest_filled_state_percent": {"Bi 6p": 57, "La 5d": 26, "La 4f": 8, "Cu 3d": 3, "the rest": 5}, "shares_of_the_lowest_empty_state_percent": {"La 5d": 58, "Bi 6p": 15, "Cu 3d": 9, "La 4f": 5, "the rest": 13}}, "ground_state": {"method": "r²SCAN+rVV10", "program": "our DFT code", "energy_above_hull_meV_per_atom": 8, "magnetic_order": "none"}, "notes_on_the_results": {"notes": ["Part of La 5d lies far down, among the s bands, which pull its lower mark down to −7.5 eV, so that isn't given as a value.", "The remaining notes are on the crystal's structure and ground state.", "In r²SCAN+rVV10, a gap as narrow as this crystal's is often half the real one, or less."]}, "run_times": {"this_property": ["Our DFT code, r²SCAN+rVV10 single point with density of states (20 atoms, 4×4×4 k-mesh, 8×8×8 k-mesh for the density of states): 60 s on 16 vCPUs (AMD EPYC)."]}}